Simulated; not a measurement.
{"formula": "LaPO4", "space_group": "P2_1/c", "property": "a calculation that gave no result", "of": "the cohesive energy", "method": {"name": "diffusion Monte Carlo on cohesion, starting from the crystal as relaxed in r²SCAN", "program": "Quantum ESPRESSO 7.5; QMCPACK 4.4.0", "in_general": "Fixed-node diffusion Monte Carlo on LDA's orbitals with ccECP pseudopotentials, extrapolated from two supercells and two time steps, without vibrations or spin–orbit coupling. In our tests this set-up missed twelve simple crystals' measurements without zero-point energy (Goldzak et al., 2022) by 0.05 eV per atom on average and 0.12 at most. r²SCAN's average was 0.06. This set-up missed some compounds of Ti or later groups' metals by up to 0.8. Quantum ESPRESSO gives the crystal's orbitals and size corrections, and QMCPACK its energy. The free atoms are QMCPACK's on PySCF's orbitals, or PySCF's alone for H, Li, Be, Na and Mg. Our own scripts extrapolate the energies."}, "notes": ["Its times may leave out other runs that it had begun."], "structure": {"cell": {"a": 6.511, "b": 7.098, "c": 8.299, "beta": 126.42}, "sites": [["La", "4e", 0.1818, 0.16, 0.2826], ["P", "4e", 0.3078, 0.6637, 0.1953], ["O", "4e", 0.1172, 0.6694, 0.6194], ["O", "4e", 0.1959, 0.5078, 0.2507], ["O", "4e", 0.3292, 0.6074, 0.0264], ["O", "4e", 0.4187, 0.215, 0.1291]], "relaxed_in": "r²SCAN", "starting_structure": "a measured one from the Crystallography Open Database"}, "notes_on_the_results": {"notes": ["The calculation failed on LaPO₄ in P2_1/c. In one of its supercells the walk, or the fit of its trial wavefunction, was unstable."]}, "run_times": {"this_calculation": ["Quantum ESPRESSO, LDA ground states without and with the KZK finite-size correction (24 atoms, 4×4×4 k-mesh, 420 Ry cutoff): 37 min on 32 vCPUs (AMD EPYC)."]}}